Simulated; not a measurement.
{"series": "A metal's adatom takes a ligand from the terrace and desorbs (the metal and its face: Nb on Nb(110); the atoms of that element that it already has: 1; its other ligands, which are O atoms: 0; the atoms of that element on the cell's terrace: 4)", "what_changes": "the element that it takes", "about": "These values are gathered from the members' own records, and the series may have further members that aren't given here. A pair of members is compared in the methods that have both. The methods disagree on it if two put it in opposite orders, each by more than any stated margin, and it's otherwise too close to tell if one is within that margin. Signs are counted likewise. A percentage is null where the mean size is within the margin. Agreement between methods doesn't show that they're right.", "quantities": [{"quantity": "the barrier to the ligand's uptake, from the lowest earlier minimum, in eV", "methods_and_checks": ["Plane-wave PAW DFT on slabs in the DFT code, with no zero-point terms. A learned potential proposed the structures, r²SCAN+rVV10 converged them, and any other method is a single point on those. This sort of step hasn't been checked against measurements. In a related check of 14 measured bonds of H, O, Cl and I atoms to metals, r²SCAN+rVV10 overbound by a mean 12% (28% in the four with a halogen), where RPBE erred by 5%. RPBE has no dispersion term, so can put a state that dispersion binds, as it does a large adsorbed molecule, far too high. The methods' agreement is therefore also counted without it. Each member's path starts from just one arrangement. So a difference of several tenths of an eV, or as much as a barrier itself, may only reflect the side from which the ligand comes, or a missed path."], "members": [{"member": "F", "note": "Its own record lists a doubt. It counts from a form of the surface 0.10 eV below the prepared one. The barrier's saddle is that of the approach across the terrace, with the new bond's atoms still 5.3 Å apart. The new bond forms over another saddle than the barrier's, which r²SCAN+rVV10 puts at +0.50 eV from the surface before the step.", "r²SCAN+rVV10": 0.55, "rev-vdW-DF2": 0.46, "RPBE": 0.45}, {"member": "Cl", "note": "Its own record lists a doubt. One of its adsorbed product's ligands still sits in a hollow of the terrace. The barrier's saddle is that of the approach across the terrace, with the new bond's atoms still 3.8 Å apart. Its path ends 0.27 eV above the lowest adsorbed product found.", "r²SCAN+rVV10": 0.48, "rev-vdW-DF2": 0.42, "RPBE": 0.38}, {"member": "Br", "note": "Its own record lists a doubt. It counts from a form of the surface 0.16 eV below the prepared one. One of its adsorbed product's ligands still sits in a hollow of the terrace.", "r²SCAN+rVV10": 0.26, "rev-vdW-DF2": 0.22, "RPBE": 0.18}], "agreement": {"margin": 0.03, "all methods but RPBE": {"on_each_member's_sign": {"agree": 3, "disagree": 0}, "on_each_pair's_order": {"agree": 3, "disagree": 0}}, "all methods": {"on_each_member's_sign": {"agree": 3, "disagree": 0}, "on_each_pair's_order": {"agree": 3, "disagree": 0}}, "rev-vdW-DF2 against r²SCAN+rVV10": {"on_each_member's_sign": {"agree": 3, "disagree": 0}, "on_each_pair's_order": {"agree": 3, "disagree": 0}, "mean_difference": -0.0633, "mean_absolute_difference_as_percent_of_the_mean_size": 14.7, "mean_absolute_difference_in_changes_between_members_as_percent_of_their_mean_size": 17.2}, "RPBE against r²SCAN+rVV10": {"on_each_member's_sign": {"agree": 3, "disagree": 0}, "on_each_pair's_order": {"agree": 3, "disagree": 0}, "mean_difference": -0.0933, "mean_absolute_difference_as_percent_of_the_mean_size": 21.7, "mean_absolute_difference_in_changes_between_members_as_percent_of_their_mean_size": 6.9}}}, {"quantity": "the reaction energy of the ligand's uptake, to the lowest adsorbed product found, in eV", "methods_and_checks": ["Plane-wave PAW DFT on slabs in the DFT code, with no zero-point terms. A learned potential proposed the structures, r²SCAN+rVV10 converged them, and any other method is a single point on those. This sort of step hasn't been checked against measurements. In a related check of 14 measured bonds of H, O, Cl and I atoms to metals, r²SCAN+rVV10 overbound by a mean 12% (28% in the four with a halogen), where RPBE erred by 5%. RPBE has no dispersion term, so can put a state that dispersion binds, as it does a large adsorbed molecule, far too high. The methods' agreement is therefore also counted without it."], "members": [{"member": "F", "note": "Its own record lists a doubt. It counts from a form of the surface 0.10 eV below the prepared one.", "r²SCAN+rVV10": -0.23, "rev-vdW-DF2": -0.34, "RPBE": -0.41}, {"member": "Cl", "note": "Its own record lists a doubt. One of its adsorbed product's ligands still sits in a hollow of the terrace.", "r²SCAN+rVV10": 0.01, "rev-vdW-DF2": -0.03, "RPBE": -0.03}, {"member": "Br", "note": "Its own record lists a doubt. It counts from a form of the surface 0.16 eV below the prepared one. One of its adsorbed product's ligands still sits in a hollow of the terrace.", "r²SCAN+rVV10": -0.03, "rev-vdW-DF2": -0.03, "RPBE": -0.04}], "agreement": {"margin": 0.03, "all methods but RPBE": {"on_each_member's_sign": {"agree": 1, "disagree": 0, "too_close_to_tell": 2}, "on_each_pair's_order": {"agree": 2, "disagree": 0, "too_close_to_tell": 1}}, "all methods": {"on_each_member's_sign": {"agree": 1, "disagree": 0, "too_close_to_tell": 2}, "on_each_pair's_order": {"agree": 2, "disagree": 0, "too_close_to_tell": 1}}, "rev-vdW-DF2 against r²SCAN+rVV10": {"on_each_member's_sign": {"agree": 1, "disagree": 0, "too_close_to_tell": 2}, "on_each_pair's_order": {"agree": 2, "disagree": 0, "too_close_to_tell": 1}, "mean_difference": -0.05, "mean_absolute_difference_as_percent_of_the_mean_size": 55.6, "mean_absolute_difference_in_changes_between_members_as_percent_of_their_mean_size": 45.8}, "RPBE against r²SCAN+rVV10": {"on_each_member's_sign": {"agree": 1, "disagree": 0, "too_close_to_tell": 2}, "on_each_pair's_order": {"agree": 2, "disagree": 0, "too_close_to_tell": 1}, "mean_difference": -0.0767, "mean_absolute_difference_as_percent_of_the_mean_size": 85.2, "mean_absolute_difference_in_changes_between_members_as_percent_of_their_mean_size": 70.8}}}, {"quantity": "the desorption energy of the lowest adsorbed product found, in eV", "methods_and_checks": ["Plane-wave PAW DFT on slabs in the DFT code, with no zero-point terms. A learned potential proposed the structures, r²SCAN+rVV10 converged them, and any other method is a single point on those. This sort of step hasn't been checked against measurements. In a related check of 14 measured bonds of H, O, Cl and I atoms to metals, r²SCAN+rVV10 overbound by a mean 12% (28% in the four with a halogen), where RPBE erred by 5%. RPBE has no dispersion term, so can put a state that dispersion binds, as it does a large adsorbed molecule, far too high. The methods' agreement is therefore also counted without it."], "members": [{"member": "F", "note": "Its own record lists a doubt.", "r²SCAN+rVV10": 4.55, "rev-vdW-DF2": 4.52, "RPBE": 3.46}, {"member": "Cl", "note": "Its own record lists a doubt. One of its adsorbed product's ligands still sits in a hollow of the terrace.", "r²SCAN+rVV10": 5.35, "rev-vdW-DF2": 5.32, "RPBE": 3.69}, {"member": "Br", "note": "Its own record lists a doubt. One of its adsorbed product's ligands still sits in a hollow of the terrace.", "r²SCAN+rVV10": 5.58, "rev-vdW-DF2": 5.57, "RPBE": 3.87}], "agreement": {"margin": 0.03, "all methods but RPBE": {"on_each_member's_sign": {"agree": 3, "disagree": 0}, "on_each_pair's_order": {"agree": 3, "disagree": 0}}, "all methods": {"on_each_member's_sign": {"agree": 3, "disagree": 0}, "on_each_pair's_order": {"agree": 3, "disagree": 0}}, "rev-vdW-DF2 against r²SCAN+rVV10": {"on_each_member's_sign": {"agree": 3, "disagree": 0}, "on_each_pair's_order": {"agree": 3, "disagree": 0}, "mean_difference": -0.0233, "mean_absolute_difference_as_percent_of_the_mean_size": 0.5, "mean_absolute_difference_in_changes_between_members_as_percent_of_their_mean_size": 1.9}, "RPBE against r²SCAN+rVV10": {"on_each_member's_sign": {"agree": 3, "disagree": 0}, "on_each_pair's_order": {"agree": 3, "disagree": 0}, "mean_difference": -1.49, "mean_absolute_difference_as_percent_of_the_mean_size": 28.8, "mean_absolute_difference_in_changes_between_members_as_percent_of_their_mean_size": 60.2}}}, {"quantity": "the reaction energy, to the product in the gas, in eV", "methods_and_checks": ["Plane-wave PAW DFT on slabs in the DFT code, with no zero-point terms. A learned potential proposed the structures, r²SCAN+rVV10 converged them, and any other method is a single point on those. This sort of step hasn't been checked against measurements. In a related check of 14 measured bonds of H, O, Cl and I atoms to metals, r²SCAN+rVV10 overbound by a mean 12% (28% in the four with a halogen), where RPBE erred by 5%. RPBE has no dispersion term, so can put a state that dispersion binds, as it does a large adsorbed molecule, far too high. The methods' agreement is therefore also counted without it."], "members": [{"member": "F", "note": "Its own record lists a doubt. It counts from a form of the surface 0.10 eV below the prepared one.", "r²SCAN+rVV10": 4.32, "rev-vdW-DF2": 4.18, "RPBE": 3.05}, {"member": "Cl", "note": "Its own record lists a doubt. One of its adsorbed product's ligands still sits in a hollow of the terrace.", "r²SCAN+rVV10": 5.36, "rev-vdW-DF2": 5.29, "RPBE": 3.65}, {"member": "Br", "note": "Its own record lists a doubt. It counts from a form of the surface 0.16 eV below the prepared one. One of its adsorbed product's ligands still sits in a hollow of the terrace.", "r²SCAN+rVV10": 5.55, "rev-vdW-DF2": 5.53, "RPBE": 3.82}], "agreement": {"margin": 0.03, "all methods but RPBE": {"on_each_member's_sign": {"agree": 3, "disagree": 0}, "on_each_pair's_order": {"agree": 3, "disagree": 0}}, "all methods": {"on_each_member's_sign": {"agree": 3, "disagree": 0}, "on_each_pair's_order": {"agree": 3, "disagree": 0}}, "rev-vdW-DF2 against r²SCAN+rVV10": {"on_each_member's_sign": {"agree": 3, "disagree": 0}, "on_each_pair's_order": {"agree": 3, "disagree": 0}, "mean_difference": -0.0767, "mean_absolute_difference_as_percent_of_the_mean_size": 1.5, "mean_absolute_difference_in_changes_between_members_as_percent_of_their_mean_size": 9.8}, "RPBE against r²SCAN+rVV10": {"on_each_member's_sign": {"agree": 3, "disagree": 0}, "on_each_pair's_order": {"agree": 3, "disagree": 0}, "mean_difference": -1.57, "mean_absolute_difference_as_percent_of_the_mean_size": 30.9, "mean_absolute_difference_in_changes_between_members_as_percent_of_their_mean_size": 37.4}}}]}